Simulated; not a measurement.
{"formula": "Li3AlH6", "space_group": "R-3", "property": "refractive index and optical absorption", "method": {"name": "r²SCAN by independent particles, moved to HSE06's gap, without excitons, local fields, phonons or spin–orbit coupling", "program": "dft", "known_error": "In our tests on 54 crystals with direct gaps over 1.2 eV, it missed the refractive index measured below the gap by 3% on average, while Abbe numbers were about a quarter too high, and absorption near the edge was often only half the measured."}, "notes": ["Coordinates of k are in the reciprocal axes of the conventional cell.", "The remaining notes are on the crystal's structure and ground state.", "The gap in r²SCAN is typically 20 to 30% too narrow, by our tests."], "values": {"refractive_index_at_long_wavelengths": 1.82, "electronic_permittivity": 3.33, "refractive_index_at_589_nm": 1.87, "refractive_index_at_589_nm_by_polarisation": {"across c": 1.88, "along c": 1.86}, "birefringence_at_long_wavelengths": 0.02, "birefringence_at_589_nm": 0.023, "abbe_number": 26, "onset_of_direct_absorption_at_1_per_μm_eV": 4.99, "onset_above_band_gap_eV": 0.29, "onset_of_direct_absorption_at_10_per_μm_eV": 5.34, "direct_absorption_at_589_nm_per_μm": 0, "efficiency_of_an_ideal_solar_cell_0.5_μm_thick_by_direct_absorption_percent": 0.0}, "structure": {"cell": {"a": 7.984, "c": 9.411}, "sites": [["Li", "18f", 0.0431, 0.2685, 0.2078], ["Al", "3a", 0, 0, 0], ["Al", "3b", 0, 0, 0.5], ["H", "18f", 0.0227, 0.1828, 0.8883], ["H", "18f", 0.027, 0.195, 0.4003]], "relaxed_in": "r²SCAN", "starting_structure": "a measured one, of the deuterated compound, from the Crystallography Open Database"}, "ground_state": {"method": "r²SCAN", "program": "dft", "energy_above_hull_meV_per_atom": 0, "magnetic_order": "none"}, "notes_on_the_results": {"notes": ["Every transition is moved up by 0.50 eV, which makes the least direct gap 4.92 eV, as in HSE06. The band gap in HSE06 is 4.70 eV, and without phonons nothing is absorbed between the two.", "The transition across r²SCAN's least direct gap, at a point near k = (0.42, −0.33, 0.8), is weak: its Kane energy 2|p|²/m is 0.09 eV, as a mean over polarisations (0.13 across c and 0.00 along c). The first transition at that point whose mean Kane energy is 1 eV or more lies 0.46 eV higher.", "Some polarisation reaches 1 per μm at 4.97 eV, and at 5.10 eV all of them do, a spread of 0.12 eV. By axis, it is first reached at 4.97 eV across c and 5.10 eV along c.", "Up to 12 eV, the mean ε₂, smoothed, has a peak of 9.3 at 8.0 eV.", "The onsets share the error of HSE06's gap. In our tests on crystals other than halides to which it gave 4 to 6 eV, HSE06 missed 14 measured band gaps by 0.4 eV on average, nearly always too narrow, and 28 edges of absorption by as much, either way."]}, "run_times": {"this_property": ["HSE06 single point with band energies (20 atoms, 32 k-points, bands at 3 k-points): 5 s on 16 vCPUs (AMD EPYC).", "r²SCAN single point with independent-particle optics, 2 runs (20 atoms, 108 k-points): 7 s (1 k-point for the optics, 30 empty bands) and 3.1 min (46 empty bands) on 4 vCPUs (AMD EPYC).", "Together these used 14 vCPU-minutes."]}}